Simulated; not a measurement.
{"fragment": "CH3O", "formula": "CH3O", "covered_by": "dmpd*, 2 in the cell, or 1.3 a nm²", "abbreviations": {"dmpd": "2,4-dimethylpentadienyl, C7H11"}, "face": "Ru(0001)", "about": "Part of a network of reactions for the thermal atomic layer deposition of Ru on itself. The slab was cut from the crystal at rev-vdW-DF2's lattice (a = 2.711, c = 4.276 Å), and is 6.4 Å thick, with its lowest 50% of atoms held. In rev-vdW-DF2's tests of this slab with Cl, CO and an adatom, a finer k-mesh than the energies' moved an energy of adsorption by up to 0.01 eV (0.5%), a wider cell (where the site was the same) by 0.01 eV (0.6%), and more held layers by 0.07 eV (3.3%), where the percentages are of those energies' mean size.", "method": "Plane-wave PAW DFT in our DFT code. rev-vdW-DF2 made the structures and vibrations, from starts that learned potentials proposed, and r²SCAN+rVV10, optB88-vdW and RPBE are single points on those structures. optB88-vdW is close kin to rev-vdW-DF2, so their agreement shows little. RPBE has no dispersion, so it binds large fragments too weakly, to the slab and to each other. A star marks what is adsorbed. Energies are electronic, with no zero-point energy unless they say so. PET-MAD ran with D3 dispersion. The slab is Ru100, with its lowest 50 atoms held, in a cell of 1.59 nm² by 25 Å, with a dipole correction. Its k-mesh is 2×2 shifted for structures and 3×3 shifted for energies, which are extrapolated from a Gaussian smearing of 0.2 eV. Each energy had a search for lower electronic states. rev-vdW-DF2's also tested for a magnet, and the other methods have spin only where it found one. In a bond or a structure the slab's atoms are marked (s) and the layer's (l), and z is from the slab's highest atom under the layer alone. Atoms count as bonded within 1.22 times the sum of their covalent radii plus 0.1 Å, and hollows of different stacking aren't told apart. Wavenumbers are with the slab held still, so by the reduced mass the stretch of a bond to one of its atoms is too low, by up to about half where that atom is much the lighter. The layer is held still too, so the stretch of a heavy atom's bond to one of its light atoms can be several times too low. The layer's copies are spectators, and whatever the equation names is added to them. Every structure has that same count, which stay whole on the slab but are arranged anew, and its energy is taken against the layer alone, as its own search arranged it, which needn't be the lowest way. What is added can squeeze the spectators into the rest of a small cell, which can cost more than on a wide face at this coverage. Only a metal atom that is added, bare or in a complex, may bond to spectators, and not if one of its ligands is their like. Any other bond to one counts as another species, and so as another step. Whether such a layer would form, or last at a process's temperature, isn't tested here.", "the_layer_alone_in_rev-vdW-DF2": {"copies_by_their_bonds": {"C to 1 Ru (×3); C to 3 Ru (×2); H to 1 Ru": 2}}, "known_errors": ["Against 9 binding energies of H, O and small molecules on Ru, Rh and Ir, derived from measurements, the mean absolute error was 0.33 eV (29% of the mean size) in rev-vdW-DF2, 0.49 (43%) in r²SCAN+rVV10, 0.33 (29%) in optB88-vdW and 0.29 (25%) in RPBE. In rev-vdW-DF2, all of them were too strong. RPBE's error is mostly that of NH₃ and two alkanes, which it binds too weakly or not at all. In rev-vdW-DF2, 7 differences between them of over 0.2 eV (0.61 on average) were 25% off, and 100% had the right sign. So rev-vdW-DF2 missed our pass mark (0.2 eV and 25%, with differences under 50% off and 85% right in sign). Trends between faces are barely tested. No measured case had a halogen, a precursor or a large ligand, or was on Mo or a compound.", "That check is of clean faces. Among spectators only two values were checked, water's binding among O on Ru and CO's barrier to burning among O on Rh (with 0.44 of a layer, against the measured 0.5), and the mean absolute error was 0.18 eV (20% of the mean size) in rev-vdW-DF2, 0.33 (37%) in r²SCAN+rVV10, 0.18 (21%) in optB88-vdW and 0.27 (30%) in RPBE. These are too few for a pass.", "A lower arrangement may exist. A fragment that is no step's reactant has seldom had such a start.", "Of 161 random states and tops on covered faces, a search twice as long from another seed found one lower by over 0.1 eV for 29 (18%), by 1.12 eV at most, and only a higher one for 25. It found one for 1 of the 2 that had none.", "In 14 random cases with no spin in the narrower cells, VASP's r²SCAN+rVV10 gave the saddles' heights over their two ends within 0.008 eV of this program's on average (1.0% of their mean size), and 0.04 eV at worst."], "search": "The learned potential PET-MAD relaxed 73 starts, and then 32 changes to the lowest. Some were set aside, as a spectator broke up (10 starts); it broke up (3 starts). Another learned potential relaxed the lowest again. DFT relaxed 4 of the proposed structures.", "reaction": "CH4(g) + H2O(g) → CH3O* + 1.5 H2(g)", "its_energy_eV": {"covered": {"rev-vdW-DF2": 0.49, "r²SCAN+rVV10": 0.46, "optB88-vdW": 0.43, "RPBE": 1.33, "range": "0.90 eV, 133% of their mean size (0.06 eV without RPBE)", "signs": "agree"}, "clean": {"rev-vdW-DF2": 0.34, "r²SCAN+rVV10": 0.32, "optB88-vdW": 0.28, "RPBE": 1.18}}, "rise_from_the_clean_face_eV": {"rev-vdW-DF2": 0.15, "r²SCAN+rVV10": 0.14, "optB88-vdW": 0.15, "RPBE": 0.15, "range": "0.01 eV, 7% of their mean size (0.01 eV without RPBE)", "signs": "agree"}, "in_rev-vdW-DF2": {"bonded": "O to 3 Ru", "bonded_on_the_clean_face": "O to 3 Ru", "bonds_to_the_slab_Å": {"O5–Ru(s)": [2.15, 2.16, 2.17]}, "own_bonds_Å": {"C1–H2": 1.1, "C1–H3": 1.1, "C1–H4": 1.1, "C1–O5": 1.43}, "bader_charge_e": -0.5, "bader_charges_e": {"C1": 0.48, "H2": 0.02, "H3": 0.01, "H4": 0.02, "O5": -1.04}, "work_function_eV": {"the_layer_alone": 3.85, "with_it": 3.61}, "wavenumbers_cm-1": "86 94 164 287 305 313 984 1122 1122 1395 1422 1426 2908 2984 2992", "to_the_nearest_spectators_Å": ["H3–H(l) 3.10", "H2–H(l) 3.72"], "structure_Å": "C1 0.00 0.00 2.80; H2 0.90 0.52 3.15; H3 -0.01 -1.04 3.18; H4 -0.90 0.53 3.14; O5 0.01 -0.03 1.37; Ru(s) -1.34 -0.84 -0.11; Ru(s) 1.35 -0.81 -0.14; Ru(s) 0.04 1.54 -0.10; H(l) 0.00 -3.94 2.08; H(l) 3.89 -1.37 2.00"}, "notes": ["Some of the clean face's values are from a cell of another width."], "run_times": ["a search for a fragment's layers with the learned potential PET-MAD (244 atoms): 5,777 s on 16 vCPUs (AMD EPYC).", "anneals by molecular dynamics, and relaxations with a learned potential, and not DFT (136 atoms): 109 s on one shared H100.", "relaxations with a learned potential, and not DFT, 2 runs (136 to 141 atoms): 1 to 2 s each on one shared H100.", "rev-vdW-DF2 relaxation of a slab in our DFT code, 8 runs (136 to 141 atoms): 234 to 364 s each on 16 vCPUs (AMD EPYC).", "rev-vdW-DF2 single point on a slab in our DFT code, with a search for lower electronic states, 4 runs (136 to 141 atoms): 92 to 1,713 s each on 16 vCPUs (AMD EPYC, Intel Xeon).", "a search for a fragment's poses with the learned potential PET-MAD (105 atoms): 223 s on 16 vCPUs (Intel Xeon).", "a search for a fragment's poses among spectators with the learned potential PET-MAD (141 atoms): 735 s on 16 vCPUs (Intel Xeon).", "r²SCAN+rVV10 single point on a slab in our DFT code, with a search for lower electronic states, 2 runs (136 to 141 atoms): 489 to 656 s each on 16 vCPUs (AMD EPYC, Intel Xeon).", "optB88-vdW single point on a slab in our DFT code, with a search for lower electronic states, 2 runs (136 to 141 atoms): 136 to 145 s each on 16 vCPUs (AMD EPYC).", "RPBE single point on a slab in our DFT code, with a search for lower electronic states, 2 runs (136 to 141 atoms): 117 to 202 s each on 16 vCPUs (AMD EPYC, Intel Xeon).", "rev-vdW-DF2 force constants of an adsorbate by finite differences in our DFT code (141 atoms): 3,437 s on 16 vCPUs (Intel Xeon)."]}